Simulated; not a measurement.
{"property": "hyperfine couplings of a paramagnetic defect, as ESR and ENDOR would see them", "host": "wurtzite AlN", "formula": "AlN", "defect": "Al on a site of N", "symbol": "Al_N", "charge": 1, "spin_S": "3/2", "method": "Every coupling is calculated by DFT, and not measured, in the plane-wave PAW program VASP 6.6.1 (a patched build), with the tensors as in Szász, Hornos, Marsman and Gali (Phys. Rev. B 88, 075202). Each is under its method's name: the screened hybrid HSE06; DD-PBE0, an unscreened hybrid with a share of 1/ε∞ = 0.236 of exact exchange (with ε∞ from r²SCAN in our DFT code); the meta-GGA r²SCAN; or the GGA PBEsol. With less exact exchange a trapped carrier tends to spread further. The cell has 160 sites, on r²SCAN's lattice from our DFT code, with the Γ point alone, a cutoff of 400 eV and the PAW files Al_GW and N. The starting structure and the spin came from an earlier search over sites, shapes and spins, in r²SCAN and HSE06 in our DFT code. HSE06 relaxed it at that spin, aiming at forces under 0.05 eV/Å. Each method was then made self-consistent at that one structure and spin, from HSE06's orbitals. To show the one k-point's error, which is probably smaller in the hybrids, PBEsol was also run on a 2×2×2 Monkhorst–Pack mesh. The contact term includes VASP's perturbative term for the core's polarisation at N, which VASP finds with a GGA's potential in every method. It leaves out the frozen core's polarisation at Al. The calculation is scalar-relativistic, with no spin–orbit coupling, and so has no g shift and no orbital term. It has no vibrations either. Nuclear spins, moments and abundances are from EasySpin's table, after Stone (IAEA INDC(NDS)-0658 and 0650).", "lab_check": "For nuclei other than transition-metal guests' own, the method passed its check against 73 measured couplings of 45 centres: HSE06's median error in a coupling's size was 7%, with 65 within 30%. DD-PBE0's was 7%, r²SCAN's 10% and PBEsol's 19%. HSE06's median error in 16 measured quadrupole couplings' sizes was 8%, and 58 of 71 centres had the point group of their source's model. Signs weren't checked, and many of the measured values were read from abstracts or from others' tables. Another 8 measured centres have no finished calculation.", "known_error": "In tests in HSE06 on a few centres, the largest coupling of the atom with the most spin changed by up to 7% in a cell twice as large (5 centres, in SiC, AlN, Si₃N₄ and HfO₂), by up to 3% with a higher cutoff and finer grids (9 centres), and by under 1% when relaxed further (10). In the first two of those tests, weaker couplings changed by up to 11% and 6%. All of those were at the Γ point. For five more centres in smaller cells of InGaZnO₄, In₂O₃ and ZnO, three of them at a mean-value point, the higher cutoff and finer grids changed none by over 4%. In narrower gaps the spin reaches further, and the errors are larger: for Se⁺ in Si, in PBEsol, 512 sites on a mesh changed the nearest Si's coupling by about 20%, and a weaker one by over a factor of two. Each PAW file was tested on a few small radicals or free ions, against all-electron X2C in PySCF in the same functional, with the coupling's operator by our own code. Each isotope below has VASP's error in a for the worst test with s-like spin, and for the worst with pure p or d spin, whose a comes from polarisation alone, where there was such a test. Those errors are percentages of the all-electron HSE06 value, and a positive one lies on the side away from zero. With p or d spin, much of r²SCAN's and PBEsol's difference from HSE06 in a is this error in the core's treatment, so b and the atoms' spins compare the functionals more fairly. The field gradients weren't tested in that way. Quadrupole couplings of B, Zn, Ga, Ge and In may be somewhat off. Searching 47 defects again, with three times the random moves, found a state that was over 0.1 eV lower at 5 of their 154 stable charges (3%), all in oxides.", "definitions": "Couplings are for H = S·A·I, with the state's whole spin S, and include the sign of the isotope's magnetic moment. The isotropic part a is the contact term. The axial part b is half of the dipolar principal value of largest size, so an axial tensor has a + 2b along its axis and a − b across it. At g = 2, 28.0 MHz splits a line by 1 mT. Vzz is the electric field gradient's principal value of largest size, and η is |Vxx − Vyy|/|Vzz|. In the methods other than HSE06, b and Vzz are from the principal values whose axes lie nearest to HSE06's. An atom's spin is the net spin, in electrons, of all the space that is nearer to it than to any other atom, so a vacancy's is shared among its neighbours. The parts by angular momentum are those within its PAW sphere, which misses much of a diffuse orbital and can take in some of a neighbour's. Places are in Å from the defect's middle. They and the axes are in the Cartesian frame of the primitive cell below. A small v is a vacancy.", "notes": ["Another state, with S = 1/2, was relaxed too, and in HSE06 lies 0.25 eV above this one.", "The quadrupole coupling of Al may be somewhat too small, through its PAW file."], "structure_in_HSE06": {"in_words": "One Al lies 0.35 Å from a 4-fold site of N, with 4 Al at 2.37 to 2.39 Å and 3 N at 2.94 to 2.95 Å. Of the host's other atoms, these have drawn together: Al–N from 3.08 to 2.12 Å.", "atoms_as_element_x_y_z_spin": ["Al 0.00 0.00 0.00 1.18", "Al -1.81 1.06 1.09 0.24", "Al 1.82 1.06 1.09 0.24", "Al 0.00 -2.11 1.09 0.24", "Al 0.00 0.01 -2.39 0.13"]}, "spin_on_all_atoms_by_element": {"HSE06": {"Al": 2.17, "N": 0.83}, "DD-PBE0": {"Al": 2.17, "N": 0.83}, "r²SCAN": {"Al": 2.14, "N": 0.86}, "PBEsol": {"Al": 2.12, "N": 0.88}, "PBEsol on the mesh": {"Al": 2.13, "N": 0.87}}, "isotopes": {"²⁷Al": {"I": "5/2", "γ/2π_MHz/T": 11.103, "Q_barn": 0.1466, "natural_abundance_percent": 100.0, "tests_on_radicals": {"with s-like spin": {"all_electron_a_in_HSE06_MHz": 640, "VASP's_error_percent": {"HSE06": -1, "r²SCAN": -5, "PBEsol": 0}}, "with pure p spin": {"all_electron_a_in_HSE06_MHz": -118, "VASP's_error_percent": {"HSE06": 4, "r²SCAN": 11, "PBEsol": -4}}, "VASP's_error_in_b_in_HSE06_percent": 0}}, "¹⁴N": {"I": "1", "γ/2π_MHz/T": 3.078, "Q_barn": 0.02044, "natural_abundance_percent": 99.632, "tests_on_radicals": {"with s-like spin": {"all_electron_a_in_HSE06_MHz": 127, "VASP's_error_percent": {"HSE06": 2, "r²SCAN": 13, "PBEsol": 5}}, "with pure p spin": {"all_electron_a_in_HSE06_MHz": 26.2, "VASP's_error_percent": {"HSE06": 6, "r²SCAN": 67, "PBEsol": 22}}, "VASP's_error_in_b_in_HSE06_percent": 3}}}, "about_the_shells": "No symmetry was imposed on the runs. The approximate point group has those of the crystal's operations that keep the nearby atoms within 0.07 Å (0.2 Å in a flexible network, if its bonds match), and the main spins and their couplings within 15%, in HSE06 or on a mesh if one was run. Spins and tensors are averaged over it, since the supercell and its k-point often have less symmetry than the defect. Where they split like nuclei by more than that, the group found is too low. A shell is the nuclei of one element that lie about as far from the defect's middle and whose principal values match within about 5% of the largest, by symmetry or by chance. Its values are their mean, and its place, neighbours and axis are those of one of them. Only the defect's own atoms, those with the most spin and the most strongly coupled are given, and none that lies nearly as close to the defect's image in the next cell. The values are for one frozen structure, whose spin can be gathered on fewer atoms than ESR finds. A real centre that hops or tunnels between like distortions shows their average, and one on another of the host's sites may differ.", "approximate_point_group": "C3v", "shells": [{"nucleus": "²⁷Al", "count": 1, "role": "the defect's own and the one with the most spin in HSE06", "place_Å": "0.00 0.00 0.00", "neighbours": "4 Al at 2.37 to 2.39 Å", "spin_on_each_atom": {"HSE06": 1.175, "DD-PBE0": 1.173, "r²SCAN": 1.179, "PBEsol": 1.112, "PBEsol on the mesh": 1.11}, "spin_in_its_sphere_in_HSE06": {"s": 0.031, "p": 0.485, "d": 0.018}, "isotropic_a_MHz": {"HSE06": 62.7, "DD-PBE0": 63.3, "r²SCAN": 94.1, "PBEsol": 88.2, "PBEsol on the mesh": 87.1}, "axial_b_MHz": {"HSE06": -0.64, "DD-PBE0": -0.67, "r²SCAN": -1.33, "PBEsol": -1.01, "PBEsol on the mesh": -1.0}, "principal_values_in_HSE06_MHz": [63.4, 63.4, 61.4], "axis_of_b_in_HSE06": "0.00 0.00 1.00", "quadrupole_coupling_eQVzz/h_MHz": {"HSE06": -4.01, "DD-PBE0": -3.98, "r²SCAN": -4.17, "PBEsol": -3.01, "PBEsol on the mesh": -3.29}, "η_in_HSE06": 0.0}, {"nucleus": "²⁷Al", "count": 3, "place_Å": "1.82 1.06 1.09", "from_the_nearest_atom_with_the_most_spin_Å": 2.37, "neighbours": "3 N at 1.85 to 1.86 Å and 1 Al at 2.37 Å", "spin_on_each_atom": {"HSE06": 0.244, "DD-PBE0": 0.243, "r²SCAN": 0.237, "PBEsol": 0.234, "PBEsol on the mesh": 0.235}, "spin_in_its_sphere_in_HSE06": {"s": 0.024, "p": 0.066, "d": 0.021}, "isotropic_a_MHz": {"HSE06": 70.0, "DD-PBE0": 69.9, "r²SCAN": 71.1, "PBEsol": 66.5, "PBEsol on the mesh": 67.6}, "axial_b_MHz": {"HSE06": 9.58, "DD-PBE0": 9.55, "r²SCAN": 9.27, "PBEsol": 8.99, "PBEsol on the mesh": 8.96}, "principal_values_in_HSE06_MHz": [89.1, 60.5, 60.3], "axis_of_b_in_HSE06": "0.80 0.46 0.38", "quadrupole_coupling_eQVzz/h_MHz": {"HSE06": 8.41, "DD-PBE0": 8.43, "r²SCAN": 7.48, "PBEsol": 7.96, "PBEsol on the mesh": 8.04}, "η_in_HSE06": 0.09}, {"nucleus": "²⁷Al", "count": 1, "place_Å": "0.00 0.01 -2.39", "from_the_nearest_atom_with_the_most_spin_Å": 2.39, "neighbours": "4 N at 1.88 to 2.12 Å and 4 Al at 2.39 to 2.61 Å", "spin_on_each_atom": {"HSE06": 0.135, "DD-PBE0": 0.134, "r²SCAN": 0.132, "PBEsol": 0.126, "PBEsol on the mesh": 0.126}, "spin_in_its_sphere_in_HSE06": {"s": 0.003, "p": 0.034, "d": 0.024}, "isotropic_a_MHz": {"HSE06": 6.72, "DD-PBE0": 6.77, "r²SCAN": 8.55, "PBEsol": 8.88, "PBEsol on the mesh": 8.76}, "axial_b_MHz": {"HSE06": 5.97, "DD-PBE0": 5.95, "r²SCAN": 5.97, "PBEsol": 5.37, "PBEsol on the mesh": 5.35}, "principal_values_in_HSE06_MHz": [18.7, 0.74, 0.74], "axis_of_b_in_HSE06": "0.00 0.00 1.00", "quadrupole_coupling_eQVzz/h_MHz": {"HSE06": 9.13, "DD-PBE0": 9.13, "r²SCAN": 8.3, "PBEsol": 8.47, "PBEsol on the mesh": 8.45}, "η_in_HSE06": 0.0}, {"nucleus": "¹⁴N", "count": 3, "place_Å": "-1.62 0.95 -2.28", "from_the_nearest_atom_with_the_most_spin_Å": 2.95, "neighbours": "4 Al at 1.88 to 1.89 Å", "spin_on_each_atom": {"HSE06": 0.093, "DD-PBE0": 0.094, "r²SCAN": 0.098, "PBEsol": 0.094, "PBEsol on the mesh": 0.094}, "spin_in_its_sphere_in_HSE06": {"s": 0.009, "p": 0.055}, "isotropic_a_MHz": {"HSE06": 8.81, "DD-PBE0": 8.78, "r²SCAN": 9.92, "PBEsol": 7.99, "PBEsol on the mesh": 7.92}, "core's_part_of_a_in_HSE06_MHz": -1.29, "axial_b_MHz": {"HSE06": 1.46, "DD-PBE0": 1.47, "r²SCAN": 1.58, "PBEsol": 1.41, "PBEsol on the mesh": 1.4}, "principal_values_in_HSE06_MHz": [11.7, 7.36, 7.34], "axis_of_b_in_HSE06": "0.58 -0.33 0.74", "quadrupole_coupling_eQVzz/h_MHz": {"HSE06": 0.4, "DD-PBE0": 0.4, "r²SCAN": 0.38, "PBEsol": 0.36, "PBEsol on the mesh": 0.36}, "η_in_HSE06": 0.4}, {"nucleus": "¹⁴N", "count": 6, "place_Å": "-3.17 0.02 0.35", "from_the_nearest_atom_with_the_most_spin_Å": 3.19, "neighbours": "4 Al at 1.86 to 1.91 Å", "spin_on_each_atom": {"HSE06": 0.061, "DD-PBE0": 0.061, "r²SCAN": 0.063, "PBEsol": 0.064, "PBEsol on the mesh": 0.062}, "spin_in_its_sphere_in_HSE06": {"s": 0.006, "p": 0.037}, "isotropic_a_MHz": {"HSE06": 5.28, "DD-PBE0": 5.26, "r²SCAN": 5.89, "PBEsol": 4.86, "PBEsol on the mesh": 5.2}, "core's_part_of_a_in_HSE06_MHz": -0.88, "axial_b_MHz": {"HSE06": 1.05, "DD-PBE0": 1.05, "r²SCAN": 1.1, "PBEsol": 1.05, "PBEsol on the mesh": 0.99}, "principal_values_in_HSE06_MHz": [7.37, 4.24, 4.22], "axis_of_b_in_HSE06": "1.00 -0.02 -0.01", "quadrupole_coupling_eQVzz/h_MHz": {"HSE06": -0.34, "DD-PBE0": -0.34, "r²SCAN": -0.33, "PBEsol": -0.31, "PBEsol on the mesh": -0.31}, "η_in_HSE06": 0.96}, {"nucleus": "²⁷Al", "count": 3, "place_Å": "-1.66 0.97 -4.16", "from_the_nearest_atom_with_the_most_spin_Å": 4.58, "neighbours": "4 N at 1.85 to 1.95 Å and 1 Al at 2.61 Å", "spin_on_each_atom": {"HSE06": 0.01, "DD-PBE0": 0.011, "r²SCAN": 0.011, "PBEsol": 0.012, "PBEsol on the mesh": 0.012}, "spin_in_its_sphere_in_HSE06": {"s": 0.002, "p": 0.004, "d": 0.002}, "isotropic_a_MHz": {"HSE06": 5.35, "DD-PBE0": 5.44, "r²SCAN": 6.17, "PBEsol": 6.3, "PBEsol on the mesh": 6.53}, "axial_b_MHz": {"HSE06": 0.71, "DD-PBE0": 0.72, "r²SCAN": 0.77, "PBEsol": 0.75, "PBEsol on the mesh": 0.75}, "principal_values_in_HSE06_MHz": [6.78, 4.75, 4.52], "axis_of_b_in_HSE06": "-0.17 0.10 0.98", "quadrupole_coupling_eQVzz/h_MHz": {"HSE06": -7.22, "DD-PBE0": -7.22, "r²SCAN": -6.98, "PBEsol": -6.96, "PBEsol on the mesh": -6.92}, "η_in_HSE06": 0.95}, {"nucleus": "²⁷Al", "count": 6, "place_Å": "3.15 3.64 0.94", "from_the_nearest_atom_with_the_most_spin_Å": 4.91, "neighbours": "4 N at 1.87 to 1.90 Å", "spin_on_each_atom": {"HSE06": 0.007, "DD-PBE0": 0.007, "r²SCAN": 0.007, "PBEsol": 0.008, "PBEsol on the mesh": 0.009}, "spin_in_its_sphere_in_HSE06": {"s": 0.002, "p": 0.003, "d": 0.001}, "isotropic_a_MHz": {"HSE06": 4.0, "DD-PBE0": 4.07, "r²SCAN": 4.61, "PBEsol": 4.86, "PBEsol on the mesh": 6.81}, "axial_b_MHz": {"HSE06": 0.54, "DD-PBE0": 0.55, "r²SCAN": 0.58, "PBEsol": 0.58, "PBEsol on the mesh": 0.57}, "principal_values_in_HSE06_MHz": [5.09, 3.5, 3.42], "axis_of_b_in_HSE06": "0.84 0.42 0.34", "quadrupole_coupling_eQVzz/h_MHz": {"HSE06": -2.61, "DD-PBE0": -2.61, "r²SCAN": -2.55, "PBEsol": -2.55, "PBEsol on the mesh": -2.54}, "η_in_HSE06": 0.93}, {"nucleus": "¹⁴N", "count": 3, "place_Å": "1.60 0.93 2.92", "from_the_nearest_atom_with_the_most_spin_Å": 3.46, "neighbours": "4 Al at 1.85 to 1.90 Å", "spin_on_each_atom": {"HSE06": 0.04, "DD-PBE0": 0.04, "r²SCAN": 0.038, "PBEsol": 0.043, "PBEsol on the mesh": 0.043}, "spin_in_its_sphere_in_HSE06": {"s": 0.004, "p": 0.023}, "isotropic_a_MHz": {"HSE06": 3.31, "DD-PBE0": 3.3, "r²SCAN": 3.49, "PBEsol": 3.19, "PBEsol on the mesh": 3.36}, "core's_part_of_a_in_HSE06_MHz": -0.55, "axial_b_MHz": {"HSE06": 0.68, "DD-PBE0": 0.68, "r²SCAN": 0.68, "PBEsol": 0.69, "PBEsol on the mesh": 0.68}, "principal_values_in_HSE06_MHz": [4.67, 2.63, 2.62], "axis_of_b_in_HSE06": "0.50 0.29 0.82", "quadrupole_coupling_eQVzz/h_MHz": {"HSE06": 0.31, "DD-PBE0": 0.31, "r²SCAN": 0.31, "PBEsol": 0.28, "PBEsol on the mesh": 0.29}, "η_in_HSE06": 0.59}], "zero_field_splitting": {"about": "It's for H = D(Sz² − S(S+1)/3) + E(Sx² − Sy²), and has only the electrons' magnetic dipole interaction, in one spin-polarised determinant. That leaves out spin–orbit coupling, which matters beside heavier atoms, or where two spins share one atom or a diatomic. It isn't corrected for spin contamination, which can change it by tens of per cent. A D or an E under about 150 MHz can be wholly the supercell's, and where E is near D/3, D's sign means little. Unless symmetry makes it zero, a small E beside a large D is rough, and is given only as a bound. It missed its check against 8 measured centres in diamond, SiC and h-BN: HSE06's median error in D's size was 42%, with 6 too large, and PBEsol's was 23%.", "D_MHz": {"HSE06": -126, "DD-PBE0": -124, "r²SCAN": -141, "PBEsol": -78}, "size_of_E_MHz": {"HSE06": 0, "DD-PBE0": 0, "r²SCAN": 0, "PBEsol": 0}}, "agreement_between_methods": {"about": "Each is against HSE06. The overlap is 1 − Σ|s − s′|/Σ(|s| + |s′|) over all atoms, and is 1 where their spins are the same. The counts and the mean are over the shells above that have a principal value of 5 MHz or more in HSE06, and the mean is of the changes' sizes, in the principal value whose axis lies nearest to that of HSE06's largest. DD-PBE0 has nearly HSE06's share of exact exchange in this host, so their agreement is little test.", "DD-PBE0": {"overlap_of_the_atoms'_spins": 1.0, "shells_with_the_same_sign_of_a": "7 of 7", "same_strongest_shell": true, "mean_change_in_the_largest_principal_value_percent": 1}, "r²SCAN": {"overlap_of_the_atoms'_spins": 0.99, "shells_with_the_same_sign_of_a": "7 of 7", "same_strongest_shell": false, "mean_change_in_the_largest_principal_value_percent": 16}, "PBEsol": {"overlap_of_the_atoms'_spins": 0.97, "shells_with_the_same_sign_of_a": "7 of 7", "same_strongest_shell": false, "mean_change_in_the_largest_principal_value_percent": 14}}, "host_crystal": {"space_group": "P6_3mc", "primitive_cell_Å": ["3.1071 0.0000 0.0000", "-1.5536 2.6908 0.0000", "0.0000 0.0000 4.9789"], "supercell_matrix": [[-4, 0, 0], [1, -2, 2], [2, 5, 0]], "nearest_image_Å": 12.4}, "run_times": ["a rough start in PBEsol or PBEsol+U, an HSE06 relaxation, and the couplings in HSE06 and then in the three other methods, and in PBEsol on a mesh, in VASP (160 atoms): 2,749 s on 16 vCPUs (AMD EPYC).", "a rough start in PBEsol or PBEsol+U and an HSE06 relaxation of the other state, in VASP (160 atoms): 685 s on 16 vCPUs (Intel Xeon)."]}